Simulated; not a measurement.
{"material": "ZrO2 with La on 3.12% of the cation sites and H on 1.56% of the anion sites, stress-free", "series": ["ZrO2 with 1 La on cation sites and 1 X on anion sites, in a cell of 32 formula units, stress-free: the element X changes", "Fluorite oxides with 1 La on cation sites and 1 H on anion sites, in a cell of 32 formula units, stress-free: the host changes", "ZrO2 with 1 X on cation sites and 1 H on anion sites, in a cell of 32 formula units, stress-free: the element X changes", "ZrO2 with n La on cation sites and n H on anion sites, in a cell of 32 formula units, stress-free: the number n changes"], "method": "Plane-wave PAW DFT in our DFT code, with static nuclei, in a neutral periodic cell of 32 formula units, Zr31LaO63H. Structures were searched with the learned potential PET-MAD, which also proposed the steps, and relaxed on r²SCAN+rVV10's forces at the k-point (¼, ¼, ¼). Values in r²SCAN, PBEsol and LDA are each relaxed again in that functional, on its own lattice, and HSE06's are single points on the r²SCAN+rVV10 structures. Energies, gaps and charges are taken on four k-points that include Γ, after a search for lower electronic states, which also tries spin in the main method, and in the others if the gap is narrow. A gap is between the last filled and the first empty level there, a defect's included. The smooth cutoff is centred at 570 eV, or 510 eV in HSE06. The cell's edges are free and its angles held, but for the monoclinic phase's own. The polar phase's long axis is a, its polar and spacer layers alternate along b, and its polar axis is c. Space groups are those of the pure oxides. Each phase was tested for a plateau by relaxing its atoms further, towards 0.001 eV/Å, and then its cell if they moved, and any fall of over 0.5 meV per formula unit was kept. The cations are in one fixed quasi-random arrangement. Coordinations are Hoppe's effective ones, with their weighted bond lengths. PET-MAD tried each compensating vacancy or guest anion on each site in turn, separately in each stress-free phase. The search for the tetragonal phase leans against forms in which Hf and Zr lose their eighth bond, and of two searches for a sevenfold phase, one that keeps it whole is preferred to one that half collapses. Two cells' levels are lined up by the mean electrostatic potential at their O atoms. There is no vibrational, surface or interface energy.", "known_errors": ["The checks against measurements give mean differences, for r²SCAN+rVV10 unless another method is named. Our marks were set beforehand. A value's is in brackets, and changes between compositions or stresses have to be within 50% of their size, with 80% going the right way.", "The polar phase's lattice constants, against measured ones of HfO2 with Ce, Y or Zr and of ZrO2: 0.6% off on 16 values (mark 1%). This met our marks.", "The HSE06 gap, against a film of Hf0.5Zr0.5O2: 6% too high on 1 value (mark 10%). This met our marks.", "The tetragonal phase's energy over the monoclinic's at 0 K, against the heats of that change in hot HfO2 and ZrO2: 28% too high on 2 values (mark 30%); the change is 98% off. This missed our marks.", "Whether the dopants with which one lab found a high remanent polarisation (Y, La, Sr, Ba, Nd, Sm and Er) favour polar over monoclinic HfO2, at 6.25%, more than those with a low one (Al, Ga, In, Mg, Co and Ni): 42 of 42 pairs go the right way. This met our marks. The order within either group wasn't tested.", "Which way HfO2's phases move with more Y, Sr, Ba, Mg or Ce, against experiment: 5 of 6 go the right way. This met our marks. The wrong one is Mg's.", "Other dopants weren't checked, nor the effects of vacancies or strain.", "VASP's r²SCAN+rVV10 differs by 6% on 23 energies (of 36 meV per formula unit on average).", "In undoped crystals, on 33 energies (of 47 meV per formula unit on average), the differences from the RPA are 6% for r²SCAN+rVV10, 33% for r²SCAN, 13% for PBEsol, 35% for LDA and 50% for HSE06.", "A doped cell's stress-free phases are searched twice, the second time harder. So a lower form may remain.", "Another quasi-random arrangement of the dopants changed 84 energies between phases by 24% on average, and 28 meV per formula unit at most."], "energy_over_the_polar_phase_meV_per_formula_unit": {"monoclinic (P2₁/c)": {"r²SCAN+rVV10": -21.2, "r²SCAN": -36.9, "PBEsol": -38.9, "LDA": -25.6, "HSE06": -48.3, "methods_agree_on_the_sign": "yes"}, "antipolar orthorhombic (Pbca)": {"r²SCAN+rVV10": -10.9, "r²SCAN": -7.0, "PBEsol": -8.3, "LDA": -10.4, "HSE06": -4.4, "methods_agree_on_the_sign": "yes"}, "tetragonal (P4₂/nmc)": {"r²SCAN+rVV10": 31.5, "r²SCAN": 34.6, "PBEsol": 29.3, "LDA": 14.7, "HSE06": 35.6, "methods_agree_on_the_sign": "yes"}}, "lowest_of_these": {"r²SCAN+rVV10": "monoclinic", "r²SCAN": "monoclinic", "PBEsol": "monoclinic", "LDA": "monoclinic", "HSE06": "monoclinic"}, "changes": {"from": "ZrO2, stress-free", "the monoclinic (P2₁/c) phase's energy over the polar phase's, in meV per formula unit": {"r²SCAN+rVV10": 13.0, "r²SCAN": 13.5, "PBEsol": 13.8, "LDA": 13.9, "HSE06": 14.4, "methods_agree_on_the_sign": "yes"}, "the antipolar orthorhombic (Pbca) phase's energy over the polar phase's, in meV per formula unit": {"r²SCAN+rVV10": 2.9, "r²SCAN": 3.0, "PBEsol": 2.9, "LDA": 2.8, "HSE06": 3.0, "methods_agree_on_the_sign": "yes"}, "the tetragonal (P4₂/nmc) phase's energy over the polar phase's, in meV per formula unit": {"r²SCAN+rVV10": 4.7, "r²SCAN": 4.2, "PBEsol": 3.3, "LDA": 4.6, "HSE06": 3.9, "methods_agree_on_the_sign": "yes"}, "the polar phase's gap, in eV": {"r²SCAN+rVV10": -0.09, "r²SCAN": -0.07, "PBEsol": -0.07, "LDA": -0.09, "HSE06": -0.1, "methods_agree_on_the_sign": "yes"}, "the polar phase's last filled and first empty levels, in eV": {"HSE06": [-0.01, -0.11]}}, "phases": {"polar orthorhombic (Pca2₁)": {"search": "PET-MAD relaxed 91 starts, of which 91 kept this phase, and r²SCAN+rVV10 refined 8.", "r²SCAN+rVV10": {"a_b_c_A": [5.282, 5.078, 5.101], "volume_per_cation_site_A3": 34.2, "by_element": {"La": {"coordination": 7.0, "bond_A": 2.365, "bader_charge_e": 2.12}, "Zr": {"coordination": 6.7, "bond_A": 2.146, "bader_charge_e": 2.69}, "O": {"coordination": 3.4, "bond_A": 2.148, "bader_charge_e": -1.34}, "H": {"coordination": 2.8, "bond_A": 2.107, "bader_charge_e": -0.62}}, "mean_anion_shifts_from_fluorite_A": {"tetragonal_along_a": 0.356, "polar_along_c": 0.284, "antipolar_along_c": 0.279}, "rms_shift_from_the_pure_phase_A": 0.08}, "r²SCAN": {"a_b_c_A": [5.298, 5.089, 5.116]}, "PBEsol": {"a_b_c_A": [5.267, 5.067, 5.089]}, "LDA": {"a_b_c_A": [5.222, 5.033, 5.049]}, "gap_eV": {"r²SCAN+rVV10": 4.31, "r²SCAN": 4.33, "PBEsol": 3.8, "LDA": 3.81, "HSE06": 5.42}, "lowest_sites_found": [{"what": "H", "bonded_sites": ["La", "Zr", "Zr"], "nearest_dopant_A": 2.0}]}, "monoclinic (P2₁/c)": {"search": "PET-MAD relaxed 91 starts, of which 91 kept this phase, and r²SCAN+rVV10 refined 15.", "r²SCAN+rVV10": {"a_b_c_A": [5.297, 5.145, 5.244], "angles_deg": [90.0, 90.0, 98.8], "volume_per_cation_site_A3": 35.3, "by_element": {"La": {"coordination": 6.7, "bond_A": 2.336, "bader_charge_e": 2.12}, "Zr": {"coordination": 6.7, "bond_A": 2.142, "bader_charge_e": 2.68}, "O": {"coordination": 3.4, "bond_A": 2.146, "bader_charge_e": -1.34}, "H": {"coordination": 2.9, "bond_A": 2.091, "bader_charge_e": -0.62}}}, "r²SCAN": {"a_b_c_A": [5.34, 5.171, 5.238], "angles_deg": [90.0, 90.0, 99.1]}, "PBEsol": {"a_b_c_A": [5.305, 5.146, 5.222], "angles_deg": [90.0, 90.0, 99.3]}, "LDA": {"a_b_c_A": [5.246, 5.102, 5.194], "angles_deg": [90.0, 90.0, 99.2]}, "gap_eV": {"r²SCAN+rVV10": 4.18, "r²SCAN": 4.18, "PBEsol": 3.62, "LDA": 3.63, "HSE06": 5.25}, "last_filled_and_first_empty_levels'_shifts_from_the_polar_phase_eV": {"HSE06": [0.01, -0.16]}, "lowest_sites_found": [{"what": "H", "bonded_sites": ["La", "Zr", "Zr"], "nearest_dopant_A": 2.1}]}, "antipolar orthorhombic (Pbca)": {"search": "PET-MAD relaxed 91 starts, of which 91 kept this phase, and r²SCAN+rVV10 refined 10.", "r²SCAN+rVV10": {"a_b_c_A": [5.27, 5.05, 5.102], "volume_per_cation_site_A3": 33.94, "by_element": {"La": {"coordination": 7.0, "bond_A": 2.365, "bader_charge_e": 2.12}, "Zr": {"coordination": 6.8, "bond_A": 2.149, "bader_charge_e": 2.69}, "O": {"coordination": 3.4, "bond_A": 2.15, "bader_charge_e": -1.34}, "H": {"coordination": 2.9, "bond_A": 2.117, "bader_charge_e": -0.63}}}, "r²SCAN": {"a_b_c_A": [5.279, 5.063, 5.117]}, "PBEsol": {"a_b_c_A": [5.257, 5.039, 5.089]}, "LDA": {"a_b_c_A": [5.219, 5.004, 5.049]}, "gap_eV": {"r²SCAN+rVV10": 4.27, "r²SCAN": 4.26, "PBEsol": 3.72, "LDA": 3.72, "HSE06": 5.34}, "last_filled_and_first_empty_levels'_shifts_from_the_polar_phase_eV": {"HSE06": [-0.07, -0.16]}, "lowest_sites_found": [{"what": "H", "bonded_sites": ["La", "Zr", "Zr"], "nearest_dopant_A": 2.0}]}, "tetragonal (P4₂/nmc)": {"search": "PET-MAD relaxed 91 starts, of which 91 kept this phase, and r²SCAN+rVV10 refined 14.", "r²SCAN+rVV10": {"a_b_c_A": [5.218, 5.1, 5.1], "volume_per_cation_site_A3": 33.93, "by_element": {"La": {"coordination": 7.7, "bond_A": 2.37, "bader_charge_e": 2.12}, "Zr": {"coordination": 6.6, "bond_A": 2.153, "bader_charge_e": 2.69}, "O": {"coordination": 3.3, "bond_A": 2.157, "bader_charge_e": -1.35}, "H": {"coordination": 2.9, "bond_A": 2.198, "bader_charge_e": -0.62}}, "rms_shift_from_the_pure_phase_A": 0.08, "share_of_Hf_and_Zr_with_eight_bonds_of_those_that_vacancies_allow": 1}, "r²SCAN": {"a_b_c_A": [5.246, 5.111, 5.111]}, "PBEsol": {"a_b_c_A": [5.194, 5.086, 5.086]}, "LDA": {"a_b_c_A": [5.127, 5.048, 5.048]}, "gap_eV": {"r²SCAN+rVV10": 4.42, "r²SCAN": 4.44, "PBEsol": 3.8, "LDA": 3.71, "HSE06": 5.43}, "last_filled_and_first_empty_levels'_shifts_from_the_polar_phase_eV": {"HSE06": [0.1, 0.11]}, "lowest_sites_found": [{"what": "H", "bonded_sites": ["La", "Zr", "Zr", "Zr"], "nearest_dopant_A": 2.1}]}, "non-polar orthorhombic (Pbcn)": {"search": "PET-MAD relaxed 123 starts, of which 112 kept this phase, and r²SCAN+rVV10 refined 9.", "not_found": "In r²SCAN+rVV10 it relaxed to a structure nearer to the tetragonal phase. It ended 0.09 Å rms from the pure tetragonal phase, with 0 atoms over 0.7 Å from its sites, and 4% of the way to the polar phase. That end lies at +31.8 meV per formula unit from the polar phase."}}, "r²SCAN+rVV10_structure_of_the_polar_phase": {"cell_A": [[10.564, 0.0, 0.0], [0.0, 10.155, 0.0], [0.0, 0.0, 10.202]], "fractional_positions": {"La": "0.0047 0.9971 0.0031", "Zr": "0.0163 0.0091 0.5005; 0.9866 0.2450 0.2517; 0.9856 0.2421 0.7505; 0.0157 0.5093 0.0010; 0.0175 0.5074 0.4987; 0.9856 0.7398 0.2544; 0.9852 0.7342 0.7414; 0.2372 0.0103 0.2542; 0.2349 0.0093 0.7494; 0.2640 0.2401 0.9992; 0.2653 0.2419 0.5008; 0.2365 0.5099 0.2495; 0.2346 0.5077 0.7515; 0.2695 0.7411 0.0003; 0.2682 0.7431 0.5014; 0.5162 0.0091 0.0004; 0.5167 0.0104 0.4990; 0.4844 0.2436 0.2493; 0.4841 0.2410 0.7501; 0.5134 0.5070 0.9996; 0.5152 0.5088 0.4997; 0.4853 0.7437 0.2503; 0.4852 0.7424 0.7493; 0.7362 0.0123 0.2481; 0.7342 0.0103 0.7472; 0.7632 0.2465 0.0008; 0.7664 0.2422 0.4998; 0.7346 0.5097 0.2512; 0.7336 0.5071 0.7478; 0.7596 0.7354 0.9986; 0.7642 0.7430 0.5010", "O": "0.1383 0.1484 0.1323; 0.1168 0.1458 0.3781; 0.1335 0.1434 0.6243; 0.1238 0.1535 0.8708; 0.0672 0.4142 0.1821; 0.1843 0.4100 0.4297; 0.0668 0.4111 0.6796; 0.1852 0.4137 0.9334; 0.1357 0.6475 0.1258; 0.1178 0.6445 0.3769; 0.1350 0.6441 0.6249; 0.1123 0.6446 0.8752; 0.0751 0.9069 0.2071; 0.1887 0.9147 0.4435; 0.0624 0.9113 0.6899; 0.1935 0.9023 0.9239; 0.3860 0.1071 0.1255; 0.3681 0.1086 0.3768; 0.3850 0.1070 0.6254; 0.3671 0.1042 0.8760; 0.3186 0.3432 0.1802; 0.4336 0.3418 0.4301; 0.3157 0.3406 0.6810; 0.4329 0.3404 0.9292; 0.3866 0.6069 0.1265; 0.3669 0.6080 0.3755; 0.3847 0.6061 0.6258; 0.3657 0.6067 0.8752; 0.3215 0.8434 0.1790; 0.4350 0.8426 0.4286; 0.3192 0.8402 0.6806; 0.4421 0.8382 0.9314; 0.6324 0.1460 0.1248; 0.6174 0.1449 0.3743; 0.6342 0.1452 0.6242; 0.6126 0.1419 0.8750; 0.5678 0.4102 0.1784; 0.6834 0.4103 0.4296; 0.5659 0.4093 0.6795; 0.6820 0.4114 0.9281; 0.6349 0.6449 0.1264; 0.6156 0.6455 0.3766; 0.6344 0.6438 0.6262; 0.6142 0.6425 0.8756; 0.5733 0.9086 0.1784; 0.6855 0.9103 0.4276; 0.5680 0.9096 0.6775; 0.6949 0.9107 0.9290; 0.8749 0.1214 0.1340; 0.8679 0.1061 0.3779; 0.8847 0.1063 0.6251; 0.8561 0.1194 0.8689; 0.8194 0.3504 0.1781; 0.9334 0.3420 0.4295; 0.8172 0.3421 0.6773; 0.9341 0.3437 0.9300; 0.8840 0.6116 0.1231; 0.8654 0.6084 0.3744; 0.8834 0.6037 0.6217; 0.8639 0.6079 0.8724; 0.8308 0.8530 0.1618; 0.9338 0.8384 0.4350; 0.8171 0.8390 0.6826", "H": "0.9258 0.8143 0.9130"}}, "run_times": ["one phase's search with PET-MAD, and its r²SCAN+rVV10 relaxations in our DFT code, 10 runs (96 atoms): 318 to 1,434 s each on 8 vCPUs (AMD EPYC, AMD EPYC 9755, Intel Xeon).", "tighter r²SCAN+rVV10 relaxations of the phases in our DFT code, 4 runs (96 atoms): 59 to 76 s each on 8 vCPUs (AMD EPYC 9755).", "r²SCAN+rVV10 single points in our DFT code, with a search for lower electronic states and Bader charges (96 atoms): 1,856 s on 8 vCPUs (AMD EPYC 9755).", "the phases, bands and saddle relaxed again in r²SCAN, in our DFT code, with steps from PET-MAD (96 atoms): 1,553 s on 8 vCPUs (AMD EPYC 9755).", "tighter r²SCAN relaxations of the phases in our DFT code (96 atoms): 303 s on 8 vCPUs (AMD EPYC 9755).", "r²SCAN single points in our DFT code, with a search for lower electronic states (96 atoms): 833 s on 8 vCPUs (AMD EPYC 9755).", "the phases, bands and saddle relaxed again in PBEsol, in our DFT code, with steps from PET-MAD (96 atoms): 939 s on 8 vCPUs (AMD EPYC 9755).", "tighter PBEsol relaxations of the phases in our DFT code (96 atoms): 145 s on 8 vCPUs (AMD EPYC 9755).", "PBEsol single points in our DFT code, with a search for lower electronic states (96 atoms): 209 s on 8 vCPUs (AMD EPYC 9755).", "the phases, bands and saddle relaxed again in LDA, in our DFT code, with steps from PET-MAD (96 atoms): 1,670 s on 8 vCPUs (AMD EPYC 9755).", "tighter LDA relaxations of the phases in our DFT code (96 atoms): 178 s on 8 vCPUs (AMD EPYC 9755).", "LDA single points in our DFT code, with a search for lower electronic states (96 atoms): 129 s on 8 vCPUs (AMD EPYC 9755).", "HSE06 single points in our DFT code, with a search for lower electronic states (96 atoms): 59 s on one H100."]}